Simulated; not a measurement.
{"step": "Al(N(CH3)3)* → Al* + N(CH3)3*", "covered_by": "AlCl*, 10 in the cell, or 9.9 a nm²", "face": "Rh(111)", "about": "Part of a network of reactions for the thermal atomic layer deposition of Rh on itself. The slab was cut from the crystal at rev-vdW-DF2's lattice (a = 3.811 Å), and is 6.6 Å thick, with its lowest 50% of atoms held. In rev-vdW-DF2's tests of this slab with Cl, CO and an adatom, a finer k-mesh than the energies' moved an energy of adsorption by up to 0.01 eV (0.6%), a wider cell (where the site was the same) by 0.04 eV (2.1%), and more held layers by 0.06 eV (3.0%), where the percentages are of those energies' mean size. The clean slab has no moment in rev-vdW-DF2, but r²SCAN+rVV10 has a magnetic state that is 3 meV an atom lower, which isn't used.", "method": "Plane-wave PAW DFT in our DFT code. rev-vdW-DF2 made the structures and vibrations, from starts that learned potentials proposed, and r²SCAN+rVV10, optB88-vdW and RPBE are single points on those structures. optB88-vdW is close kin to rev-vdW-DF2, so their agreement shows little. RPBE has no dispersion, so it binds large fragments too weakly, to the slab and to each other. A star marks what is adsorbed. Energies are electronic, with no zero-point energy unless they say so. PET-MAD ran with D3 dispersion. The slab is Rh64, with its lowest 32 atoms held, in a cell of 1.01 nm² by 27.5 Å, with a dipole correction. Its k-mesh is 2×2 shifted for structures and 3×3 shifted for energies, which are extrapolated from a Gaussian smearing of 0.2 eV. Each energy had a search for lower electronic states. rev-vdW-DF2's also tested for a magnet, and the other methods have spin only where it found one. In a bond or a structure the slab's atoms are marked (s) and the layer's (l), and z is from the slab's highest atom under the layer alone. Atoms count as bonded within 1.22 times the sum of their covalent radii plus 0.1 Å, and hollows of different stacking aren't told apart. Wavenumbers are with the slab held still, so by the reduced mass the stretch of a bond to one of its atoms is too low, by up to about half where that atom is much the lighter. The layer is held still too, so the stretch of a heavy atom's bond to one of its light atoms can be several times too low. The layer's copies are spectators, and whatever the equation names is added to them. Every structure has that same count, which stay whole on the slab but are arranged anew, and its energy is taken against the layer alone, as its own search arranged it, which needn't be the lowest way. What is added can squeeze the spectators into the rest of a small cell, which can cost more than on a wide face at this coverage. Only a metal atom that is added, bare or in a complex, may bond to spectators, and not if one of its ligands is their like. Any other bond to one counts as another species, and so as another step. Whether such a layer would form, or last at a process's temperature, isn't tested here. Each reactant and product is at its lowest found, in a cell of its own with the whole layer.", "the_layer_alone_in_rev-vdW-DF2": {"copies_by_their_bonds": {"Al to 3 Rh": 9, "Al to 4 Rh": 1}, "contacts_of_bonding_length_between_copies": {"Al–Al": 13, "Al–Cl": 10}}, "search": "The learned potential PET-MAD began 18 scans and 40 guesses with the bonds half made, tried tops in 64 further arrangements of the spectators, and refined the lowest. DFT tried 2 of its lowest paths, and a lower one may exist. Moves between sites, of the spectators too, are taken to be faster than the step.", "known_errors": ["Against 15 barriers of small molecules on Ru, Rh, Ir and NiAl, derived from measurements (three are those of functionals that match molecular beams, one of them RPBE), the mean absolute error was 0.41 eV (46% of the mean size) in rev-vdW-DF2, 0.50 (55%) in r²SCAN+rVV10, 0.35 (39%) in optB88-vdW and 0.16 (18%) in RPBE. On average rev-vdW-DF2 put the 7 from the gas 0.56 eV (77%) too low, the 5 splittings on the surface 0.29 eV (31%) too low and the 3 recombinations 0.28 eV (22%) too high. In rev-vdW-DF2, 29 differences between them of over 0.2 eV (0.87 on average) were 58% off, and 86% had the right sign. So rev-vdW-DF2 missed our pass mark (0.2 eV and 25%, with differences under 50% off and 85% right in sign). RPBE met it. Trends between faces are barely tested. No measured case had a halogen, a precursor or a large ligand, or was on Mo or a silicide.", "In all 26 whole reactions that were checked against tabulated enthalpies (of metal halides, carbonyls and RuO₄), all four methods put the way from the gaseous precursor to the film too far uphill, by a mean 1.6 to 1.9 eV a molecule (47% to 57% of the mean size). Their spread doesn't show this error, and how it's shared among the steps is unknown.", "That check is of clean faces. Among spectators only two values were checked, water's binding among O on Ru and CO's barrier to burning among O on Rh (with 0.44 of a layer, against the measured 0.5), and the mean absolute error was 0.18 eV (20% of the mean size) in rev-vdW-DF2, 0.33 (37%) in r²SCAN+rVV10, 0.18 (21%) in optB88-vdW and 0.27 (30%) in RPBE. These are too few for a pass.", "A lower arrangement may exist. A fragment that is no step's reactant has seldom had such a start.", "Of 161 random states and tops on covered faces, a search twice as long from another seed found one lower by over 0.1 eV for 29 (18%), by 1.12 eV at most, and only a higher one for 25. It found one for 1 of the 2 that had none.", "In 14 random cases with no spin in the narrower cells, VASP's r²SCAN+rVV10 gave the saddles' heights over their two ends within 0.008 eV of this program's on average (1.0% of their mean size), and 0.04 eV at worst."], "outcome": "The top is a saddle that was converged on DFT's forces, with a negative curvature along its mode. DFT relaxations from its two sides gave the structures before and after it. Those could stop at 0.05 eV/Å, so either may be a shelf and no true minimum.", "top_above_the_reactants_eV": {"covered": {"rev-vdW-DF2": 0.56, "r²SCAN+rVV10": 0.59, "optB88-vdW": 0.67, "RPBE": 0.52, "range": "0.15 eV, 26% of their mean size (0.11 eV without RPBE)"}, "clean": {"rev-vdW-DF2": 1.11, "r²SCAN+rVV10": 1.25, "optB88-vdW": 1.07, "RPBE": 1.17}}, "top_above_the_products_eV": {"covered": {"rev-vdW-DF2": 1.06, "r²SCAN+rVV10": 1.1, "optB88-vdW": 0.88, "RPBE": 1.05, "range": "0.22 eV, 22% of their mean size (0.22 eV without RPBE)"}, "clean": {"rev-vdW-DF2": 0.82, "r²SCAN+rVV10": 0.97, "optB88-vdW": 0.8, "RPBE": 0.28}}, "reaction_energy_eV": {"covered": {"rev-vdW-DF2": -0.5, "r²SCAN+rVV10": -0.51, "optB88-vdW": -0.21, "RPBE": -0.53, "range": "0.32 eV, 73% of their mean size (0.30 eV without RPBE)", "signs": "agree"}, "clean": {"rev-vdW-DF2": 0.29, "r²SCAN+rVV10": 0.28, "optB88-vdW": 0.27, "RPBE": 0.9}}, "rise_of_the_top_from_the_clean_face_eV": {"rev-vdW-DF2": 1.65, "r²SCAN+rVV10": 1.65, "optB88-vdW": 1.58, "RPBE": 1.38, "range": "0.27 eV, 17% of their mean size (0.07 eV without RPBE)", "signs": "agree"}, "rates": {"about": "By transition-state theory, at kT/h over the highest in free energy of the top and the two sides, with no tunnelling, diffusion or count of equivalent paths. Where two fragments meet, a constant is per site, and is to be multiplied by both coverages. The adsorbate's atoms vibrate harmonically on a rigid slab, with imaginary modes and those under 50 cm⁻¹ raised to that, which understates the entropy of what is loosely bound. They leave out the layer's own vibrations and the entropy of its arrangements.", "°C": [200, 300, 400], "forward": {"rev-vdW-DF2_zero_point_change_to_the_top_eV": -0.06, "rev-vdW-DF2_prefactor_over_the_top_at_300_°C_per_s": "1.8e+13", "log10_rate_constant_per_s": {"rev-vdW-DF2": [7.8, 8.8, 9.5], "r²SCAN+rVV10": [7.5, 8.6, 9.3], "optB88-vdW": [6.7, 7.9, 8.7], "RPBE": [8.3, 9.2, 9.8], "range": [1.6, 1.3, 1.1], "range_without_RPBE": [1.1, 0.9, 0.8]}}, "backward": {"rev-vdW-DF2_zero_point_change_to_the_top_eV": 0.04, "rev-vdW-DF2_prefactor_over_the_top_at_300_°C_per_s": "2.6e+11", "log10_rate_constant_per_s": {"rev-vdW-DF2": [-0.3, 1.8, 3.2], "r²SCAN+rVV10": [-0.6, 1.4, 2.9], "optB88-vdW": [1.7, 3.4, 4.6], "RPBE": [-0.2, 1.8, 3.3], "range": [2.3, 2.0, 1.7], "range_without_RPBE": [2.3, 2.0, 1.7]}}}, "in_rev-vdW-DF2": {"apart": {"Al(N(CH3)3)*": "Al to 1 Rh; Al to a spectator's Cl (×3); Al to a spectator's Al (×3)", "Al*": "Al to 3 Rh; Al to a spectator's Cl (×2); Al to a spectator's Al (×3)", "N(CH3)3*": "it lies clear of the slab"}, "along_the_path": {"before": {"eV_against_the_top_on_the_structures_mesh": -0.54, "parting_Al1–N6_Å": 2.24, "bonded": "Al to 1 Rh; Al to a spectator's Cl (×3); Al to a spectator's Al (×3)"}, "top": {"eV_against_the_top_on_the_structures_mesh": 0.0, "parting_Al1–N6_Å": 3.09, "bonded": "Al to 1 Rh; Al to a spectator's Cl (×2); Al to a spectator's Al (×2)"}, "after": {"eV_against_the_top_on_the_structures_mesh": -1.01, "parting_Al1–N6_Å": 4.53, "bonded": "Al to 3 Rh; Al to a spectator's Cl (×2); Al to a spectator's Al (×2)"}}, "at_the_top": {"bonds_to_the_slab_Å": {"Al1–Rh(s)": [2.35]}, "own_bonds_Å": {"C2–N6": 1.47, "N6–C7": 1.47, "N6–C11": 1.47}, "bader_charge_e": 1.99, "bader_charges_e": {"Al1": 1.92, "C2": 0.31, "N6": -0.96, "C7": 0.32, "C11": 0.32}, "work_function_eV": {"the_layer_alone": 5.01, "with_it": 4.04}, "wavenumbers_cm-1": "48 65 75 80 143 174 196 267 271 327 346 350 427 429 440 815 1006 1008 1033 1083 1086 1184 1240 1241 1391 1393 1430 1432 1433 1434 1457 1457 1459 2856 2861 2870 2991 2998 3001 3042 3044 3048", "to_the_nearest_spectators_Å": ["Al1–Cl(l) 2.24", "Al1–Cl(l) 2.34", "Al1–Al(l) 2.92", "Al1–Al(l) 3.04"], "structure_Å": "Al1 0.00 0.00 2.93; C2 -0.08 -1.12 6.55; H3 -0.94 -1.70 6.17; H4 0.85 -1.62 6.26; H5 -0.15 -1.10 7.66; N6 -0.11 0.25 6.01; C7 -1.35 0.91 6.42; H8 -1.42 0.96 7.53; H9 -1.38 1.93 6.02; H10 -2.22 0.35 6.04; C11 1.03 0.99 6.56; H12 1.00 0.99 7.67; H13 1.01 2.03 6.20; H14 1.97 0.52 6.24; Rh(s) -0.39 0.53 0.67; Cl(l) 1.67 -1.29 3.69; Cl(l) -1.78 -1.32 3.70; Al(l) 1.90 1.74 1.55; Al(l) -2.51 -0.99 1.53"}}, "notes": ["N(CH3)3* is bound differently on the clean face (N to 1 Rh), so the two faces' values are of unlike states."], "doubts": ["Some of these results are doubtful; see the notes after them."], "notes_on_the_results": {"doubts": ["Al(N(CH3)3)*, with the layer, moves an atom of the slab by about 1.76 Å, so it doesn't simply lie on the face as that was cut.", "In rev-vdW-DF2 3 of 6 starts of Al(N(CH3)3)* didn't stay as they were. The lowest of those bonded to a spectator, or changed or pushed off one, 0.10 eV above the given state.", "On a rigid slab the saddle has no imaginary mode, so its lowest one is left out of the rates.", "The top, with the layer, moves an atom of the slab by about 1.09 Å, so it doesn't simply lie on the face as that was cut."]}, "run_times": ["a search for a fragment's layers with the learned potential PET-MAD (96 atoms): 2,758 s on 16 vCPUs (AMD EPYC).", "anneals by molecular dynamics, and relaxations with a learned potential, and not DFT (84 atoms): 102 s on one shared H100.", "relaxations with a learned potential, and not DFT (84 atoms): 2 s on one shared H100.", "rev-vdW-DF2 relaxation of a slab in our DFT code, 5 runs (84 atoms): 61 to 156 s each on 16 vCPUs (AMD EPYC).", "rev-vdW-DF2 single point on a slab in our DFT code, with a search for lower electronic states, 4 runs (84 to 98 atoms): 20 to 885 s each on 16 vCPUs (AMD EPYC, Intel Xeon).", "a search for a fragment's poses with the learned potential PET-MAD (78 atoms): 647 s on 16 vCPUs (Intel Xeon).", "a search for a step's saddles with the learned potential PET-MAD, 2 runs (78 to 98 atoms): 2,277 to 3,347 s each on 16 vCPUs (Intel Xeon).", "a search for a fragment's poses among spectators with the learned potential PET-MAD (98 atoms): 843 s on 16 vCPUs (AMD EPYC).", "rev-vdW-DF2 search for a saddle and its ends in our DFT code, with the learned potential PET-MAD choosing the steps (98 atoms): 1,606 s on 16 vCPUs (AMD EPYC).", "r²SCAN+rVV10 single point on a slab in our DFT code, with a search for lower electronic states, 2 runs (84 to 98 atoms): 248 to 363 s each on 16 vCPUs (Intel Xeon).", "optB88-vdW single point on a slab in our DFT code, with a search for lower electronic states, 2 runs (84 to 98 atoms): 59 to 95 s each on 16 vCPUs (AMD EPYC, Intel Xeon).", "RPBE single point on a slab in our DFT code, with a search for lower electronic states, 2 runs (84 to 98 atoms): 50 to 87 s each on 16 vCPUs (AMD EPYC, Intel Xeon).", "rev-vdW-DF2 force constants of an adsorbate by finite differences in our DFT code, 3 runs (98 atoms): 509 to 1,748 s each on 16 vCPUs (AMD EPYC, Intel Xeon)."]}